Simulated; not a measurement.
{"formula": "BaCoP", "space_group": "P4/nmm", "property": "altermagnetism and spin splitting", "method": {"name": "r²SCAN+rVV10", "program": "dft", "known_error": "Its classing of a given order agreed with a second analysis for all 137 antiferromagnets in our tests, so it is as sure as the calculated order and structure."}, "notes": ["The remaining notes are on the crystal's structure and ground state.", "r²SCAN puts the magnetic metals Cr, Fe and Co too low in energy beside many of their compounds, so one that has been made can seem unstable, most of all where that element is among its competing phases.", "r²SCAN+rVV10 can give a metal moments that are too large, or that the real one lacks, and can choose the wrong order."], "caution": "The crystal's structure or ground state is in some doubt; see the notes after the results.", "values": {"is_altermagnet": false, "largest_spin_moment_within_a_sphere_μB": 0.63}, "structure": {"origin_choice": 2, "cell": {"a": 3.862, "c": 9.831}, "sites": [["Ba", "2c", 0.25, 0.25, 0.2836], ["Co", "2a", 0.75, 0.25, 0], ["P", "2c", 0.25, 0.25, 0.8891]], "relaxed_in": "r²SCAN+rVV10", "starting_structure": "a calculated one from the Alexandria database"}, "ground_state": {"method": "r²SCAN+rVV10", "program": "dft", "energy_above_hull_meV_per_atom": 74, "magnetic_order": "antiferromagnetic", "kind_of_order_is_decided_in_this_method": false}, "notes_on_the_results": {"notes": ["In the calculated order, spins are parallel out to 8.64 Å, and opposed in all of the Co–Co pairs at 9.83 Å and in none at 9.85 Å. The real crystal's pattern can be another.", "It isn't an altermagnet, since a translation takes one spin's atoms to the other's, which makes the two spins' bands the same at every k-point. None of the orders that were searched is one.", "The remaining notes are on the crystal's structure and ground state.", "Another structure of this formula, one from OQMD in space group Cmce, lies 32 meV per atom below the crystal.", "The magnetic order is undecided, since the lowest states are too close to rank with confidence."]}}